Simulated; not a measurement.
{"formula": "Mn2TaTe6", "space_group": "C2/m", "property": "magnetic ground state among collinear orders", "method": {"name": "r²SCAN+rVV10", "program": "dft", "known_error": "On metals of V to Ni other than oxides and halides in our tests, it told rightly whether a magnet has a net moment or is an antiferromagnet in 82 of 96, made strong magnets' net moments 14% too large on average, and gave moments to 13 of 22 that have no magnetic order. Its competing phases and elements may have used any of our builds. Put on one zero, their energies agreed within 0.13 meV per atom in nine of ten, but about one magnetic run in fifty ended in another state."}, "notes": ["The moments are spins alone, and a site's is that within a sphere whose radius is about 0.4 of its atom's shortest bond.", "A label such as Te1 counts that element's sites, in the structure's order.", "The values with spin–orbit coupling rest on a further run, with no atom moved and the spins started along c. All the others leave it out.", "The polarisation is averaged over about 0.1 eV.", "Moments that are too large can reverse the polarisation's sign, as they do in iron.", "In our tests, without rVV10, r²SCAN made most magnetic metals' net moments too large, a few by over half. A weak moment can be several times too large, and even a large one may not be real."], "caution": "Some of these results are doubtful; see the notes after them.", "values": {"magnetic_order": "ferromagnetic", "kind_of_order_is_decided_in_this_method": true, "net_moment_μB_per_formula_unit": 7.1, "magnetisation_T": 0.34, "site_moments_μB": {"Mn": 3.79, "Ta": 0.31, "Te1": -0.12, "Te2": -0.2, "Te3": -0.08}, "spin_polarisation_at_fermi_level_percent": 64, "with_spin_orbit": {"sizes_of_spin_moments_μB": {"Mn": 3.8, "Ta": 0.29, "Te": {"from": 0.08, "to": 0.19}}, "net_spin_moment_μB_per_formula_unit": 7.16}, "without_it_on_the_same_k_points": {"sizes_of_spin_moments_μB": {"Mn": 3.79, "Ta": 0.3, "Te": {"from": 0.09, "to": 0.2}}, "net_spin_moment_μB_per_formula_unit": 7.06}, "list_of_orders": [{"order": "parallel spins", "energy_meV_per_magnetic_atom": 0}, {"order": "spins opposed in none of the Mn–Mn pairs at 3.83 Å, none at 3.91 Å, half at 6.36 Å and none at 6.68 Å", "energy_meV_per_magnetic_atom": 28}, {"order": "spins opposed in none of the Mn–Mn pairs at 3.83 Å, none at 3.91 Å, none at 6.36 Å and 1/3 at 6.68 Å", "energy_meV_per_magnetic_atom": 49}, {"order": "spins opposed in none of the Mn–Mn pairs at 3.83 Å, all at 3.91 Å, all at 6.36 Å and 2/3 at 6.68 Å", "energy_meV_per_magnetic_atom": 51}, {"order": "spins opposed in all of the Mn–Mn pairs at 3.83 Å, half at 3.91 Å, all at 6.36 Å and 2/3 at 6.68 Å", "energy_meV_per_magnetic_atom": 76}]}, "structure": {"cell": {"a": 14.414, "b": 3.827, "c": 9.206, "beta": 105.12}, "sites": [["Mn", "4i", 0.3338, 0, 0.6693], ["Ta", "2a", 0, 0, 0], ["Te", "4i", 0.0259, 0, 0.3076], ["Te", "4i", 0.305, 0, 0.3635], ["Te", "4i", 0.3558, 0, 0.9775]], "relaxed_in": "r²SCAN+rVV10", "starting_structure": "a calculated one from the Open Quantum Materials Database"}, "ground_state": {"method": "r²SCAN+rVV10", "program": "dft", "energy_above_hull_meV_per_atom": 37}, "notes_on_the_results": {"notes": ["By their coarse meshes of k-points, the list's energies can be several meV off.", "This is the lowest state found from 19 collinear starts. The list's distances and energies, per Mn, are from rougher runs with fewer k-points, on the structure relaxed from parallel spins. With the two compared states relaxed and with the full k-points, the best other state of short period (spins opposed in none of the pairs at 3.83 Å, none at 3.91 Å, none at 6.36 Å and 1/3 at 6.68 Å) lies 40 meV per Mn higher. An order that turns over less often, as with two layers up and two down, or unevenly, as with one spin in four, lies closer to parallel spins, at +21 meV per Mn with the full k-points, but isn't counted as the best other state. The list leaves out further states, from +70 up."]}}